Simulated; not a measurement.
{"formula": "C18H15NO3", "space_group": "P-1", "property": "spin–orbit splittings at the band edges", "method": {"name": "r²SCAN with spin–orbit coupling", "program": "dft", "known_error": "In our tests on 11 semiconductors with no atom heavier than tellurium, r²SCAN's split-off energies were typically 5% under the measured ones (in Carrier and Wei, arXiv:cond-mat/0403409), while its gaps are usually too narrow, and its spin splittings have had only one test against measurement (Sakano et al., arXiv:1205.3005)."}, "notes": ["The bands, and so the gap, were made self-consistent with spin–orbit coupling, with no atom moved.", "The crystal has an inversion, which with time reversal keeps every level twofold, so no band's spins are split.", "Coordinates of k are in the reciprocal axes of the conventional cell.", "The remaining notes are on the crystal's structure and ground state.", "In a crystal of molecules, the gap in r²SCAN+rVV10 was typically 35 to 45% narrower than by G₀W₀ in our tests."], "caution": "The crystal's structure or ground state is in some doubt; see the notes after the results.", "values": {"r²SCAN_gap_without_the_coupling_eV": 2.66, "r²SCAN_gap_with_the_coupling_eV": 2.66, "valence_top_at": "zone-boundary point k = (0, 0, 0.5)", "conduction_bottom_at": "zone-boundary point k = (0, 0, 0.5)", "valence_spin_splitting_meV": 0, "valence_spin_splitting_coefficient_α_eV_Å": 0, "conduction_spin_splitting_meV": 0, "conduction_spin_splitting_coefficient_α_eV_Å": 0}, "structure": {"cell": {"a": 6.954, "b": 10.618, "c": 10.543, "alpha": 60.77, "beta": 86.33, "gamma": 76.82}, "sites": [["C", "2i", 0.0045, 0.1581, 0.1776], ["C", "2i", 0.0424, 0.686, 0.701], ["C", "2i", 0.0447, 0.1814, 0.298], ["C", "2i", 0.1174, 0.7125, 0.9434], ["C", "2i", 0.1041, 0.2379, 0.5191], ["C", "2i", 0.1337, 0.2671, 0.6404], ["C", "2i", 0.1613, 0.7142, 0.0703], ["C", "2i", 0.1697, 0.0742, 0.4172], ["C", "2i", 0.1885, 0.582, 0.9358], ["C", "2i", 0.2036, 0.1019, 0.5282], ["C", "2i", 0.2676, 0.5885, 0.1868], ["C", "2i", 0.2961, 0.4549, 0.0526], ["C", "2i", 0.3342, 0.4589, 0.1776], ["C", "2i", 0.3439, 0.196, 0.713], ["C", "2i", 0.3405, 0.9897, 0.6532], ["C", "2i", 0.3563, 0.2174, 0.845], ["C", "2i", 0.387, 0.0297, 0.7644], ["C", "2i", 0.4955, 0.2672, 0.6051], ["H", "2i", 0.0284, 0.2184, 0.7223], ["H", "2i", 0.1077, 0.8171, 0.0732], ["H", "2i", 0.0965, 0.3863, 0.602], ["H", "2i", 0.2406, 0.9696, 0.4224], ["H", "2i", 0.2531, 0.1643, 0.9259], ["H", "2i", 0.2992, 0.5895, 0.2855], ["H", "2i", 0.2945, 0.9775, 0.8556], ["H", "2i", 0.3217, 0.3351, 0.8127], ["H", "2i", 0.3513, 0.3555, 0.0437], ["H", "2i", 0.3556, 0.781, 0.3422], ["H", "2i", 0.4182, 0.3594, 0.2678], ["H", "2i", 0.4619, 0.3864, 0.5663], ["H", "2i", 0.4971, 0.2508, 0.5104], ["H", "2i", 0.5056, 0.1681, 0.8967], ["H", "2i", 0.459, 0.0241, 0.1948], ["O", "2i", 0.0699, 0.0393, 0.1787], ["O", "2i", 0.1588, 0.5717, 0.8145], ["O", "2i", 0.4098, 0.8663, 0.6674], ["N", "2i", 0.0186, 0.6585, 0.5939]], "relaxed_in": "r²SCAN+rVV10", "starting_structure": "a measured one from the Crystallography Open Database"}, "ground_state": {"method": "r²SCAN+rVV10", "program": "dft", "energy_above_hull_meV_per_atom": 179, "magnetic_order": "none"}, "notes_on_the_results": {"notes": ["Without the coupling, neither edge is a threefold level that lies clear of the other bands, so no split-off energy is given.", "The remaining notes are on the crystal's structure and ground state.", "Its volume ends 7% smaller and its cell's a ends 7% shorter than in the measured structure from which it began. The calculation leaves out thermal and zero-point expansion."]}, "run_times": {"this_property": ["r²SCAN single point, 2 runs (74 atoms): 16 s (72 k-points) and 19 s (24 k-points) on 16 vCPUs.", "r²SCAN single point with band energies, 2 runs (74 atoms, 24 k-points): 15 s (bands at 7 k-points) and 34 s (bands at 78 k-points) on 16 vCPUs.", "r²SCAN+SOC single point with band energies (74 atoms, 24 k-points, with a search for the band edges over many further k-points): 22 s on 16 vCPUs (AMD EPYC).", "Together these used 28 vCPU-minutes."]}}